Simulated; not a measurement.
{"formula": "Sc3MnGa3Ge2", "space_group": "P-62m", "property": "vacancy", "of": {"defect": "Sc vacancy", "charge": 0}, "method": {"name": "r²SCAN supercell, relaxed in a fixed cell", "program": "dft", "known_error": "In 25 pure metals the vacancy's energy was 0.3 eV from the measured one on average and up to 1.1 eV off; no alloy or metallic compound was checked, and of magnetic compounds only two oxides, whose O vacancies were 0.3 and 0.9 eV too high."}, "notes": ["It is in an antiferromagnetic supercell of 54 atoms that repeats every 10.4 Å.", "In the compound the chemical potential of Sc is at most its element's, and wherever it is lower, the vacancy costs less by as much.", "The remaining notes are on the crystal's structure and ground state.", "r²SCAN can give a metal moments that are too large, or that the real one lacks, and can choose the wrong order."], "structure": {"cell": {"a": 6.74, "c": 3.964}, "sites": [["Sc", "3f", 0.4152, 0, 0], ["Mn", "1a", 0, 0, 0], ["Ga", "3g", 0.7586, 0, 0.5], ["Ge", "2d", "1/3", "2/3", 0.5]], "relaxed_in": "r²SCAN", "starting_structure": "a calculated one from the Alexandria database"}, "values": {"formation_energy_with_its_atom_put_in_its_element_eV": 2.46, "the_same_with_no_atom_moved_eV": 2.6, "element_as": "hcp Sc (space group P6_3/mmc, ferromagnetic in r²SCAN, unlike the real metal; the moments lower it by about 40 meV per atom)", "change_of_net_moment_muB": 0.6}, "ground_state": {"method": "r²SCAN", "program": "dft", "energy_above_hull_meV_per_atom": 25, "magnetic_order": "antiferromagnetic"}, "notes_on_the_results": {"notes": ["Relaxing moves the nearest atoms: 1 Mn by 0.09 Å inwards; 4 Ge by 0.04 Å inwards on average; 6 Ga by 0.02 Å inwards on average.", "A learned potential (PET-OMat) gave DFT its first guess, and found no other low minimum by pushing the atoms around this vacancy."]}, "run_times": {"this_property": ["The learned potential PET-OMat, relaxations of a supercell with a vacancy (53 atoms, 1 defect position): 24 s on 16 vCPUs (Intel Xeon).", "r²SCAN relaxation in a fixed cell, 2 runs (3×3×3 k-mesh, spin-polarised): 23 min (53 atoms, 4 steps) and 24 min (54 atoms, 3 steps) on 16 vCPUs (AMD EPYC).", "r²SCAN single point, 2 runs (spin-polarised): 9.8 min (18 atoms, 525 k-points) and 10 min (53 atoms, 3×3×3 k-mesh) on 16 vCPUs.", "r²SCAN single point (18 atoms, 81 k-points, spin-polarised): 59 s on 4 vCPUs (Intel Xeon).", "r²SCAN single point (53 atoms, 175 k-points, spin-polarised): 29 min on 32 vCPUs (AMD EPYC).", "Together these used 34 vCPU-hours.", "Its runs, timed or not, include those on the perfect crystal, but not any shared ones behind its element's energy."]}}